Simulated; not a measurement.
{"formula": "LiEuUF8", "space_group": "I-4", "property": "band gap", "method": {"name": "HSE06, without phonons or spin–orbit coupling", "program": "dft", "known_error": "We have no test on such magnets, and in our tests on four magnetic dioxides of actinides HSE06 missed the measured gap by 0.3 eV on average."}, "notes": ["HSE06 with spin–orbit coupling isn't set up here for magnets.", "Spin–orbit coupling, which is left out, splits a partly filled f shell, and may change this gap markedly.", "Coordinates of k are in the reciprocal axes of the conventional cell.", "The remaining notes are on the crystal's structure and ground state.", "r²SCAN can make the volume of a compound of divalent Eu 5% too small. It also binds trivalent Eu too weakly, by about 0.6 eV for each Eu atom beyond its usual error, in our test against measurement.", "The ground state's moments on uranium are the spins alone, without the orbital moments that spin–orbit coupling brings. The real moments on uranium, and their order, may be quite different, or they may vanish.", "r²SCAN+U can choose the wrong magnetic order, or give one to a crystal that really has none."], "caution": "The crystal's structure or ground state is in some doubt; see the notes after the results.", "values": {"band_gap_eV": 1.0, "gap_type": "direct", "valence_top_at": "zone-boundary point k = (0, 0, 1)", "conduction_bottom_at": "zone-boundary point k = (0, 0, 1)", "least_direct_gap_eV": 1.0, "band_gap_with_spin_orbit_eV": null, "sizes_of_the_largest_moments_within_atomic_spheres_μB": {"Eu": 5.88, "U": 1.68}}, "structure": {"cell": {"a": 5.308, "c": 11.126}, "sites": [["Li", "2a", 0, 0, 0], ["Eu", "2c", 0, 0.5, 0.25], ["U", "2b", 0, 0, 0.5], ["F", "8g", 0.17, 0.2025, 0.6582], ["F", "8g", 0.1669, 0.7234, 0.0749]], "relaxed_in": "r²SCAN+U (U = 1 eV on uranium)", "starting_structure": "a calculated one, made by putting other elements into a structure from the Materials Project or the Crystallography Open Database and relaxing it with the learned potential PET-OMat"}, "ground_state": {"method": "r²SCAN+U", "program": "dft", "energy_above_hull_meV_per_atom": 46, "band_gap_eV": 0.0, "band_gap_with_spin_orbit_eV": 0.0, "magnetic_order": "ferromagnetic", "kind_of_order_is_decided_in_this_method": false}, "notes_on_the_results": {"notes": ["Both edges belong to the majority spin.", "The valence bands are as high at the zone-boundary point k = (0.5, 0, 0.5), to within 0.01 eV.", "The structure was relaxed as a metal's, since r²SCAN+U leaves it no gap.", "The remaining notes are on the crystal's structure and ground state.", "Its Eu has a moment of about 6 μB, which marks it as trivalent, or nearly so. The real trivalent ion has no moment in its ground state, since its orbital moment, which is left out here, cancels its spin. r²SCAN+U also puts its one empty majority-spin 4f level at or just above the Fermi level, which closes any real gap or makes it far too narrow.", "The magnetic order is undecided, since the lowest states are too close to rank with confidence.", "An order of the f orbitals strains the crystal by up to 0.9% and shifts atoms by up to 0.04 Å, which is averaged out in the structure that is given.", "The ground state's Fermi level lies less than 0.1 eV above a gap of about 0.4 eV, with 1 electron between them for every 11 atoms, and less than 0.1 eV below a gap of about 1.4 eV, with 1 hole between them for every 11 atoms. r²SCAN puts europium's filled 4f states too high, which often closes a gap, and then makes its magnetic order unreliable. In that functional the crystal's electrons nearly fill whole bands, so the real one may well be a semiconductor."]}, "run_times": {"this_property": ["HSE06 single point with band energies, 3 runs (11 atoms, 100 k-points, spin-polarised): from 7.5 min (bands at 8 k-points) to 16 min (bands at 7 k-points) on 16 vCPUs (Intel Xeon), summing to 37 min.", "PBEsol+U single point, 2 runs (11 atoms, 3×3×3 k-mesh, spin-polarised): 24 s to 2.4 min each on 4 vCPUs (Intel Xeon).", "PBEsol+U search for the lowest filling of the orbitals (11 atoms, 3×3×3 k-mesh, spin-polarised, light settings): 1.9 min on 4 vCPUs (Intel Xeon).", "Together these used 10 vCPU-hours."]}}